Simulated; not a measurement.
{"formula": "Ce6Si4S17", "space_group": "P-1", "property": "Bader charges", "method": {"name": "r²SCAN, with Bader's analysis of the density", "program": "our DFT code", "known_error": "In our tests on over 100 crystals, our DFT code's and VASP's mean charges of an element differed by 0.01 e in the median, and by about 0.3 e at most, in perchlorates, where our DFT code's match a calculation with all the electrons."}, "notes": ["Sites are numbered by element in the order of the structure's list, and are given only where an element's atoms differ by 0.05 e or more.", "A Bader charge is not an oxidation state: in a salt it's usually smaller, and in an alloy it also counts how the atoms share the space.", "Our own script averages the atoms' charges, and gives any maximum of the density on a bond between two like atoms of a non-metal or metalloid to those atoms.", "The remaining notes are on the crystal's structure and ground state.", "r²SCAN leaves the 4f electron of trivalent Ce at the Fermi level, which can make an insulator a metal. A partly filled 4f shell has several states in r²SCAN, and a calculation can end in one that is up to 0.1 eV per atom above the lowest.", "Beside the open 4f shell of trivalent Ce, Eu or Yb, the gap in r²SCAN usually opens at the 4f levels, and was 4 to 8 times too narrow in our tests on five oxides.", "r²SCAN can choose the wrong magnetic order, or give one to a crystal that really has none."], "caution": "Some of these results are doubtful; see the notes after them.", "values": {"mean_charges_e": null}, "structure": {"cell": {"a": 9.004, "b": 10.058, "c": 14.372, "alpha": 82.14, "beta": 86.82, "gamma": 89.3}, "sites": [["Ce", "2i", 0.0209, 0.2692, 0.4591], ["Ce", "2i", 0.0826, 0.5804, 0.1668], ["Ce", "2i", 0.1057, 0.8827, 0.8176], ["Ce", "2i", 0.3311, 0.9124, 0.342], ["Ce", "2i", 0.3686, 0.5671, 0.6759], ["Ce", "2i", 0.4472, 0.2376, 0.0009], ["Si", "2i", 0.231, 0.9384, 0.0985], ["Si", "2i", 0.2488, -0.0021, 0.5842], ["Si", "2i", 0.2513, 0.5589, 0.9241], ["Si", "2i", 0.2741, 0.5586, 0.3938], ["S", "2i", 0.0101, 0.8737, 0.1141], ["S", "2i", 0.0152, 0.9934, 0.6232], ["S", "2i", 0.0424, 0.6474, 0.9524], ["S", "2i", 0.0696, 0.6445, 0.7219], ["S", "2i", 0.1063, 0.7003, 0.3456], ["S", "2i", 0.1861, 0.4819, 0.5314], ["S", "2i", 0.2482, 0.1133, 0.1667], ["S", "2i", 0.2568, 0.3858, 0.8521], ["S", "2i", 0.2945, 0.8072, 0.5408], ["S", "2i", 0.2983, 0.4112, 0.3039], ["S", "2i", 0.3084, 0.1316, 0.4632], ["S", "2i", 0.3212, 0.9814, 0.9572], ["S", "2i", 0.3395, 0.4999, 0.0569], ["S", "2i", 0.3557, 0.0256, 0.7061], ["S", "2i", 0.3666, 0.7839, 0.1657], ["S", "2i", 0.3833, 0.7097, 0.8402], ["S", "2i", 0.4809, 0.6539, 0.3943]], "relaxed_in": "r²SCAN", "starting_structure": "a measured one from the Crystallography Open Database"}, "ground_state": {"method": "r²SCAN", "program": "our DFT code", "energy_above_hull_meV_per_atom": 4, "magnetic_order": "ferrimagnetic", "kind_of_order_is_decided_in_this_method": false}, "notes_on_the_results": {"notes": ["A run for this analysis departs from the ground state's: a moment differs by 1.99 μB. So one of the two isn't converged, or they are in different states. For that reason its figures, which follow, don't count as the crystal's values.", "Bader charges, in e, as each element's mean: Ce +1.95, Si +2.71 and S −1.33.", "Where an element's atoms differ, their charges by site are: S1 −1.34, S2 −1.37, S3 −1.33, S4 −1.19, S5 −1.33, S6 −1.33, S7 −1.36, S8 −1.34, S9 −1.34, S10 −1.34, S11 −1.33, S12 −1.34, S13 −1.33, S14 −1.33, S15 −1.34, S16 −1.33 and S17 −1.31.", "The atoms' regions have mean volumes, in Å³, of: Ce 20.6, Si 5.4 and S 29.2.", "The remaining notes are on the crystal's structure and ground state.", "The magnetic order is undecided, since the lowest states are too close to rank with confidence."]}, "run_times": {"this_property": ["Our DFT code, r²SCAN single point with Bader charges, with its SCF unconverged (54 atoms, 32 k-points, spin-polarised): 14 min on 16 vCPUs (AMD EPYC).", "Our DFT code, r²SCAN single point with Bader charges (54 atoms, 32 k-points, spin-polarised): 1.8 h on 32 vCPUs (AMD EPYC).", "Together these used 61 vCPU-hours."]}}